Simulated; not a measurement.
{"property": "formation energy and charge levels of a defect in a 2D semiconductor or insulator", "host": "monolayer PtS₂ (1T)", "formula": "PtS2", "defect": "Te on a site of S", "symbol": "Te_S", "series": ["Atoms on a site of S, in monolayer PtS₂, with what is put in changing", "Monolayers with Te on the site of an anion, with the host changing"], "method": "Plane-wave PAW DFT in our DFT code, on a free-standing monolayer that repeats only in its plane, with no symmetry and no vibrations. r²SCAN+rVV10 made 58 rough relaxations in a cell of 36 sites at one k-point, from different sites, remade bonds, random moves and net spins, and from the lowest neutral shapes among 120 relaxations in the learned potential PET-MAD and in another. r²SCAN+rVV10 relaxed the lowest few at each charge in the main cell of 75 sites at Γ, and HSE06, which has no dispersion here, relaxed the lowest few of those, and each charge's shape at the next. r²SCAN+rVV10 also tried HSE06's lowest. rev-vdW-DF2 relaxed only r²SCAN+rVV10's lowest, or failing that HSE06's. Each of these three functionals has its own lattice, which is held. Forces were brought under 0.025 eV/Å. The charges from −2 to +2 were tried. The screened hybrid is a single point on HSE06's structure. It is r²SCAN with a share of exact exchange that follows the sheet's calculated screening, from 7% at short range to 100% at long range. Spin–orbit coupling is only in the values that name it, which are single points with any moment along the normal. Each listed charge's lowest state in the main cell was tested by our DFT code's search for lower electronic states. A charged cell is corrected to a lone defect by our own form of the dielectric-slab correction (after Komsa and others, Phys. Rev. X 4, 031044), with r²SCAN+rVV10's static polarisabilities and the far atoms' potentials.", "lab_check_and_known_error": "This kind missed its lab check for levels, sites and ionisation energies, and passed it for the type of doping. The levels were measured by tunnelling in Mo and W dichalcogenides on substrates, while these sheets are free, and are themselves uncertain by 0.1 to 0.35 eV. With spin–orbit shifts added, HSE06's one-electron levels missed 21 measured depths by 0.30 eV on average (14% of the gap, against a mark of 10%), mostly by being shallower, and ordered 87% of clearly different pairs rightly. Its charge transition levels missed 12 by 0.29 eV (15%), the screened hybrid's by 0.27 (14%), and both ordered only 55% rightly. HSE06 had the measured type of doping in 24 of 26 cases, and the site, shape or spin in 10 of 14, some of them measured on thicker crystals, and two hosts' ionisation energies missed by 3% on average. Before doubtful measurements were set aside those were 25 of 29, 10 of 15 and, for three hosts, 6%. No formation energy was checked against a measurement. In r²SCAN+rVV10, and mostly in Mo and W dichalcogenides, a cell about twice as large moved formation energies and levels by 0.02 eV on average (under 1% of the mean energy or gap), though a shallow carrier's can move by 0.2. In that functional VASP repeated 49 formation energies to 0.02 eV on average (0.7% of their mean size), and 99 levels to under 0.01 eV (0.3% of the gap). In 59 cases from across this kind, a search with three times the starts found an HSE06 state that was over 0.1 eV lower (4% of a typical gap) at 10 of 195 charges, by up to 0.85 eV, though at none in a Mo or W dichalcogenide.", "definitions": "A defect counts as named while its guests stay near their sites and no other atom leaves its own by most of a bond. Other defects of the same atoms, such as swaps, weren't searched in full. Charge transition levels are thermodynamic, between the lowest shapes and spins found at each charge, and include the weakly screened energy of charging a sheet in vacuum. Of the band gaps, only the screened hybrid's and G₀W₀'s have that energy too, so a level just beyond another method's edge (a negative depth) can be inside a free sheet's gap. The screened hybrid's depths can be a few tenths of an eV too large, as its gap is mostly wider than G₀W₀'s and lacks spin–orbit coupling. A substrate or a dielectric would narrow the gap, and make donors and acceptors shallower. A carrier spreads over the cell if its mean weight on the outer half of the atoms is over 60% of that on all. A charge that is only such a carrier isn't counted, and a method that doesn't hold a charge has no value for its levels. A defect that is positive at mid-gap acts as a donor, and one that is negative as an acceptor, while a neutral one may still be a deep trap. There two charges are given where a level lies within 0.1 eV, and a neutral defect's spread carrier counts as given up. The screening length is 2π times the in-plane polarisability. One-electron levels are Kohn–Sham eigenvalues above that method's valence band, aligned by the far atoms with no charge correction. They're among the ten bands on either side of the last filled one, less those that spread over the cell. Without spin or spin–orbit coupling each holds two electrons. HSE06's solid reservoirs have r²SCAN+rVV10's cells, which are scaled to its own minimum unless they hold layers, chains or molecules. In a limit that is rich in one of the host's elements, the monolayer sets the other's, and no further compound is considered. A method in which the monolayer is unstable against its elements has no such limits. Heights count from the bent sheet, and nearest atoms are in Å from the defect's middle, with z along the normal. Moments are Hirshfeld's. A small v is a vacancy.", "notes": ["HSE06 suits metals poorly, so its formation energies that rest on metallic Pt are less sure, though the levels don't rest on that. In HSE06, r²SCAN+rVV10 and rev-vdW-DF2 that metal has a cohesion of about 4.9, 6.1 and 5.9 eV an atom.", "In r²SCAN+rVV10 the level to the charge +2 lies well inside the valence band, and isn't listed.", "In HSE06 the level to the charge -2 lies well inside the conduction band, and isn't listed.", "In the screened hybrid the charge -1 is stable over less than 0.15 eV, which is within the method's error."], "host_values": {"lattice_constants_Å": {"HSE06": [3.525], "r²SCAN+rVV10": [3.524], "rev-vdW-DF2": [3.551]}, "bonds_in_HSE06_Å": {"Pt–S": [2.38]}, "band_gap_eV": {"HSE06": 2.69, "screened hybrid": 3.16, "r²SCAN+rVV10": 2.06, "rev-vdW-DF2": 1.76, "r²SCAN+rVV10 with spin–orbit coupling": 2.02, "G₀W₀ from r²SCAN, on HSE06's structure": 3.03}, "valence_band_from_the_vacuum_eV": {"HSE06": -7.02, "screened hybrid": -7.26, "r²SCAN+rVV10": -6.68, "rev-vdW-DF2": -6.56, "r²SCAN+rVV10 with spin–orbit coupling": -6.6}, "static_screening_length_in_r²SCAN+rVV10_Å": 37.1, "carriers_trapped_by_the_perfect_sheet": {"about": "In the same cells and methods, the sheet with no defect was searched for a pair of holes or of electrons that traps itself, from joined atoms and broken bonds, and in HSE06 for a single carrier, from a few distortions. A positive depth means that they are lower trapped than in the band, and a negative one that the state is metastable. No barrier to trapping was calculated, and none of this was checked against a measurement.", "states": [{"carriers": "an electron", "structure_in_HSE06": "No bond is made or broken. The largest moment is 0.37 μB, on Pt.", "transition": "(0/-1)", "below_the_conduction_band_eV": {"HSE06": -0.29, "screened hybrid": 0.0}}, {"carriers": "a hole", "structure_in_HSE06": "No bond is made or broken. The largest moment is 0.27 μB, on S.", "transition": "(+1/0)", "above_the_valence_band_eV": {"HSE06": -0.38}}]}, "formation_energy_eV_per_formula_unit": {"HSE06": -1.43, "r²SCAN+rVV10": -1.1, "rev-vdW-DF2": -0.99}}, "formation_energy_when_neutral_eV": {"from solid Te (P3_121) and α-S": {"HSE06": 0.24, "r²SCAN+rVV10": 0.33, "rev-vdW-DF2": 0.33}, "on the two limits": "They are lower bounds, since a guest's own compounds with the host's elements may form first, which can raise them by several eV.", "Pt-rich, with Te from solid Te (P3_121)": {"HSE06": -0.48, "r²SCAN+rVV10": -0.22, "rev-vdW-DF2": -0.16}, "S-rich, with Te from solid Te (P3_121)": {"HSE06": 0.24, "r²SCAN+rVV10": 0.33, "rev-vdW-DF2": 0.33}}, "charge_with_the_Fermi_level_at_mid_gap": {"HSE06": "0", "screened hybrid": "0", "r²SCAN+rVV10": "0", "rev-vdW-DF2": "0"}, "charges_stable_within_the_gap": {"HSE06": [0], "screened hybrid": [1, 0, -1]}, "charge_transition_levels": [{"transition": "(+1/0)", "from_the_vacuum_eV": {"HSE06": -7.18, "screened hybrid": -7.1, "r²SCAN+rVV10": -6.97, "rev-vdW-DF2": -6.88, "r²SCAN+rVV10 with spin–orbit coupling": -6.89}, "above_the_valence_band_eV": {"HSE06": -0.16, "screened hybrid": 0.16, "r²SCAN+rVV10": -0.29, "rev-vdW-DF2": -0.32, "r²SCAN+rVV10 with spin–orbit coupling": -0.29}, "below_the_conduction_band_eV": {"HSE06": 2.85, "screened hybrid": 3.0, "r²SCAN+rVV10": 2.35, "rev-vdW-DF2": 2.08, "r²SCAN+rVV10 with spin–orbit coupling": 2.3}}, {"transition": "(0/-1)", "from_the_vacuum_eV": {"HSE06": -4.16, "screened hybrid": -4.24, "r²SCAN+rVV10": -4.3, "r²SCAN+rVV10 with spin–orbit coupling": -4.28}, "above_the_valence_band_eV": {"HSE06": 2.86, "screened hybrid": 3.02, "r²SCAN+rVV10": 2.38, "r²SCAN+rVV10 with spin–orbit coupling": 2.32}, "below_the_conduction_band_eV": {"HSE06": -0.17, "screened hybrid": 0.14, "r²SCAN+rVV10": -0.32, "r²SCAN+rVV10 with spin–orbit coupling": -0.3}, "notes_on_the_results": {"caution": ["In HSE06 and the screened hybrid the perfect sheet's own level for trapped electrons is deeper than this one or within 0.2 eV of it, so in this step the defect holds them little better, if at all."]}}], "agreement_of_the_methods": "HSE06, r²SCAN+rVV10 and rev-vdW-DF2 agree on the sign of the formation energy from the elements, and span 0.09 eV, or 27% of the largest. HSE06, screened hybrid, r²SCAN+rVV10 and rev-vdW-DF2 agree on its charge at mid-gap. From the vacuum, the 4 functionals' (+1/0) levels span 0.30 eV, or 11% of HSE06's gap. From the vacuum, the 3 functionals' (0/-1) levels span 0.14 eV, or 5% of HSE06's gap.", "states": [{"charge": 1, "method": "HSE06", "net_spin_μB": 1, "structure": "One Te lies 0.45 Å outwards from a site of S, with 3 Pt at 2.62, 2.64 and 2.67 Å.", "largest_moments_μB": ["Te 0.22", "S 0.15", "S 0.07"], "Bader_charges_e": ["Te +0.46"], "one_electron_levels_in_the_gap_eV": {"HSE06": ["2.37: up, empty, 45% on S, 37% on Pt, 17% on Te", "2.56: up, empty, 50% on S, 37% on Pt, 13% on Te", "0.40: down, empty, 59% on S, 22% on Pt, 19% on Te", "2.53: down, empty, 49% on S, 36% on Pt, 15% on Te", "2.59: down, empty, 51% on S, 37% on Pt, 12% on Te"], "r²SCAN+rVV10 with spin–orbit coupling": ["0.11: empty", "1.75: empty", "1.82: empty", "1.88: empty", "1.92: empty"]}, "charge_correction_eV": 0.83, "nearest_atoms": ["Te 0.00 0.00 1.75", "Pt -1.77 1.08 0.11", "Pt 1.77 1.05 0.06", "Pt 0.03 -2.07 0.14", "S -1.70 -0.98 -1.08", "S 1.74 -1.00 -1.13", "S 0.00 2.05 -1.16", "S 3.54 0.02 1.28", "S 1.77 3.10 1.26", "S -3.54 0.03 1.32", "S -1.77 -3.09 1.32", "S -1.78 3.14 1.27", "S 1.81 -3.11 1.29"]}, {"charge": 0, "method": "HSE06", "net_spin_μB": 0, "structure": "One Te lies 0.39 Å outwards from a site of S, with 3 Pt at 2.62 Å.", "Bader_charges_e": ["Te +0.39"], "one_electron_levels_in_the_gap_eV": {"HSE06": ["0.08 (×2): filled, 66% on S, 19% on Pt, 15% on Te"], "r²SCAN+rVV10 with spin–orbit coupling": ["0.13 (×2): filled", "1.97 (×2): empty"]}, "nearest_atoms": ["Te 0.00 0.00 1.70", "Pt 0.00 -2.09 0.13", "Pt -1.81 1.05 0.12", "Pt 1.81 1.05 0.12", "S 1.74 -1.00 -1.07", "S 0.00 2.00 -1.08", "S -1.74 -1.00 -1.08", "S -1.80 3.11 1.29", "S 1.79 -3.11 1.29", "S 3.59 0.01 1.29", "S 1.80 3.11 1.29", "S -1.79 -3.11 1.29", "S -3.59 0.01 1.29"]}, {"charge": -1, "method": "HSE06", "net_spin_μB": 1, "structure": "One Te lies 0.49 Å outwards and 0.15 Å sideways from a site of S, with 3 Pt at 2.62 (×2) and 2.78 Å.", "largest_moments_μB": ["Pt 0.29", "Te 0.22", "S 0.15"], "Bader_charges_e": ["Te +0.27"], "one_electron_levels_in_the_gap_eV": {"HSE06": ["0.02 (×2): up, filled, 76% on S, 22% on Pt", "0.19: up, filled, 63% on S, 21% on Pt, 16% on Te", "0.33: up, filled, 62% on S, 20% on Pt, 18% on Te", "2.03: up, filled, 42% on S, 35% on Pt, 23% on Te", "0.01: down, filled, 71% on S, 24% on Pt, 5% on Te", "0.05 (×2): down, filled, 74% on S, 21% on Pt", "0.22: down, filled, 62% on S, 22% on Pt, 16% on Te", "0.58: down, filled, 57% on S, 22% on Te, 21% on Pt"], "r²SCAN+rVV10 with spin–orbit coupling": ["0.04 (×2): filled", "0.12 (×2): filled", "0.28: filled", "0.37: filled", "1.83: filled"]}, "charge_correction_eV": 0.77, "nearest_atoms": ["Te 0.00 0.00 1.80", "Pt -1.90 1.10 0.10", "Pt -0.13 -2.02 0.14", "Pt 1.69 1.12 0.14", "S 1.61 -0.93 -1.05", "S -0.10 2.07 -1.07", "S -1.84 -0.94 -1.07", "S 1.67 -3.04 1.31", "S 3.47 0.08 1.31", "S -1.94 3.17 1.25", "S -3.71 0.10 1.25", "S 1.66 3.18 1.29", "S -1.92 -3.03 1.29"]}], "run_times": ["r²SCAN+rVV10 single point in our DFT code (36 atoms): 13 s on 4 vCPUs (AMD EPYC).", "r²SCAN+rVV10 rough relaxations of the search, up to eight in turn, in our DFT code, 14 runs (36 atoms): 31 to 842 s each on 4 vCPUs (AMD EPYC, Intel Xeon).", "relaxations with a learned potential, and not DFT (36 atoms): 8 s on one shared H100.", "relaxations with the learned potential PET-MAD, and not DFT (36 atoms): 44 s on 16 vCPUs (Intel Xeon).", "r²SCAN+rVV10 single point in our DFT code, 6 runs (75 atoms): 23 to 181 s each on 16 vCPUs (AMD EPYC, AMD EPYC 9755, Intel Xeon, Intel Xeon 6975P-C).", "r²SCAN+rVV10 relaxation in our DFT code, 8 runs (75 atoms): 41 to 187 s each on 16 vCPUs (AMD EPYC, Intel Xeon).", "HSE06 single point in our DFT code (75 atoms): 12 s on one H200.", "HSE06 relaxation in our DFT code, 5 runs (75 atoms): 9 to 16 s each on one H200.", "HSE06 relaxation in our DFT code, 4 runs (75 atoms): 13 to 31 s each on one H100.", "HSE06 search for a lower electronic state in our DFT code, 3 runs (75 atoms): 18 to 23 s each on one H200.", "r²SCAN+rVV10 search for a lower electronic state in our DFT code, 4 runs (75 atoms): 104 to 283 s each on 16 vCPUs (AMD EPYC, Intel Xeon).", "screened hybrid single point in our DFT code (75 atoms): 20 s on one H200.", "screened hybrid single point with a search for a lower electronic state in our DFT code, 2 runs (75 atoms): 701 to 1,674 s each on 16 vCPUs (AMD EPYC).", "rev-vdW-DF2 single point in our DFT code (75 atoms): 12 s on 16 vCPUs (AMD EPYC).", "rev-vdW-DF2 relaxation with a search for a lower electronic state in our DFT code, 4 runs (75 atoms): 71 to 399 s each on 16 vCPUs (Intel Xeon, Intel Xeon 6975P-C).", "r²SCAN+rVV10 spin–orbit single point in our DFT code (75 atoms): 12 s on one H200.", "r²SCAN+rVV10 spin–orbit single point with a search for a lower electronic state in our DFT code (75 atoms): 200 s on 32 vCPUs (AMD EPYC).", "r²SCAN+rVV10 spin–orbit single point with a search for a lower electronic state in our DFT code, 2 runs (75 atoms): 15 to 16 s each on one H100.", "screened hybrid single point with a search for a lower electronic state in our DFT code (75 atoms): 55 s on one H200.", "r²SCAN+rVV10 spin–orbit single point with a search for a lower electronic state in our DFT code (75 atoms): 19 s on one H200.", "HSE06 search for a lower electronic state in our DFT code, 2 runs (75 atoms): 25 to 35 s each on one H100.", "screened hybrid single point with a search for a lower electronic state in our DFT code (75 atoms): 32 s on one H100."]}